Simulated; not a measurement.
{"formula": "La2Pd4CuSi3", "space_group": "P-4m2", "property": "plasma frequency and Fermi velocity", "method": {"name": "r²SCAN", "program": "The DFT code and BoltzTraP2 26.3.1", "known_error": "In our tests on 28 metals, its plasma frequencies missed the measured ones by 13% in the median and were mostly too high, most of all in the magnets Fe and FeSn, at 1.7 and 2.6 times the measured."}, "notes": ["BoltzTraP2 interpolated the bands from 288 irreducible k-points. The sums over the Fermi surface are at 300 K, without spin–orbit coupling. The plasma frequency is Drude's, unscreened. All electrons are taken to have one mean free path λ, which isn't calculated. Correlations that make electrons heavier are left out."], "values": {"plasma_frequency_eV": 4.26, "rms_fermi_velocity_1e5_m_per_s": 4.98, "resistivity_times_mean_free_path_1e-16_ohm_m2": 14.7, "lowest_plasma_frequency_eV": 3.22, "highest_plasma_frequency_eV": 4.7, "resistivity_times_mean_free_path_along_best_axis_1e-16_ohm_m2": 12.1, "resistivity_times_mean_free_path_along_worst_axis_1e-16_ohm_m2": 25.1}, "structure": {"cell": {"a": 4.319, "c": 9.841}, "sites": [["La", "2g", 0, 0.5, 0.2582], ["Pd", "1a", 0, 0, 0], ["Pd", "1b", 0.5, 0.5, 0], ["Pd", "2g", 0, 0.5, 0.6282], ["Cu", "1c", 0.5, 0.5, 0.5], ["Si", "1d", 0, 0, 0.5], ["Si", "2g", 0, 0.5, 0.8744]], "relaxed_in": "r²SCAN", "starting_structure": "a calculated one from the Alexandria database"}, "ground_state": {"method": "r²SCAN", "program": "dft", "energy_above_hull_meV_per_atom": 14, "magnetic_order": "none"}, "notes_on_the_results": {"notes": ["The plasma frequency is 4.70 eV in the ab plane and 3.22 along c, with a root mean square of 4.26. On their own k-mesh, these sums have 0.52 states per eV and atom at the Fermi level.", "The resistivity times λ is 12.1 × 10⁻¹⁶ Ω m² in the ab plane and 25.1 along c, with a harmonic mean of 14.7."]}, "run_times": {"this_property": ["r²SCAN single point with band energies (10 atoms, 256 k-points, bands at 50 k-points): 33 s on 4 vCPUs (AMD EPYC).", "r²SCAN single point with band energies, 4 runs (10 atoms, 256 k-points): from 14 s (bands at 126 k-points) to 31 s (bands at 320 k-points) on 16 vCPUs (AMD EPYC), summing to 79 s.", "BoltzTraP2, band interpolation and Boltzmann transport, 3 runs (10 atoms, 7 bands): from 5 s (50 irreducible k-points) to 8 s (288 irreducible k-points) on 4 vCPUs (AMD EPYC), summing to 19 s.", "Together these used 25 vCPU-minutes."]}}